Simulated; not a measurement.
{"formula": "Ba2BiSe4", "space_group": "Pbam", "property": "Bader charges", "method": {"name": "r²SCAN+rVV10, with Bader's analysis of the density", "program": "our DFT code", "known_error": "In our tests on over 100 crystals, our DFT code's and VASP's mean charges of an element differed by 0.01 e in the median, and by about 0.3 e at most, in perchlorates, where our DFT code's match a calculation with all the electrons."}, "notes": ["Sites are numbered by element in the order of the structure's list, and are given only where an element's atoms differ by 0.05 e or more.", "A Bader charge is not an oxidation state: in a salt it's usually smaller, and in an alloy it also counts how the atoms share the space.", "Our own script averages the atoms' charges, and gives any maximum of the density on a bond between two like atoms of a non-metal or metalloid to those atoms.", "Electrons between the atoms, as in an electride, count as an atom's unless the density has a maximum there.", "The values leave out spin–orbit coupling."], "values": {"mean_charges_e": {"Ba": 1.43, "Bi": 1.17, "Se": -1.01}, "charges_of_unlike_sites_e": {"Se1": -0.97, "Se2": -1.04}, "mean_basin_volumes_Å3": {"Ba": 27.9, "Bi": 24.0, "Se": 36.7}}, "structure": {"cell": {"a": 8.201, "b": 12.395, "c": 4.507}, "sites": [["Ba", "4g", 0.0911, 0.3217, 0], ["Bi", "2b", 0, 0, 0.5], ["Se", "4g", 0.2184, 0.0604, 0], ["Se", "4h", 0.1329, 0.7903, 0.5]], "relaxed_in": "r²SCAN+rVV10", "starting_structure": "a calculated one from the Alexandria database"}, "ground_state": {"method": "r²SCAN+rVV10", "program": "our DFT code", "energy_above_hull_meV_per_atom": 116, "magnetic_order": "none"}, "run_times": {"this_property": ["Our DFT code, r²SCAN+rVV10 single point with Bader charges (14 atoms, 192 k-points): 31 s on 16 vCPUs (Intel Xeon)."]}}